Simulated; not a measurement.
{"formula": "Ca2Pd6GeB", "space_group": "R-3m", "property": "optical response and colour of a metal", "method": {"name": "r²SCAN", "program": "dft", "known_error": "In our tests on 21 metals, its reflectance near 633 nm missed the measured one by 4 percentage points in the median, but by 19 to 28 in copper, TiN and AuAl₂, and in an earlier test by 38 in VN."}, "notes": ["The spectrum is that of independent particles, without local fields or spin–orbit coupling. The free electrons' damping isn't calculated, but taken as 0.1 eV. The transitions between bands are smeared by 0.1 eV, and their lifetimes, which would smooth peaks and dips, are left out.", "A reflectance is a flat surface's at normal incidence, and the colour is that of its mirror reflection in daylight. They and ε are means over polarisations. The film is free-standing and has that mean ε, and the sunlight is AM1.5G. The sphere is far smaller than the wavelength, and a value for a range is a mean over photon energy. The dip is the lowest clear local minimum from 390 to 750 nm, and its place is only rough.", "The lowest plasmon is taken as the first energy at which ε₁ rises through zero with an ε₂ under 2, or under 5 if that zero is sharp. The strongest peak of energy loss can lie far higher. Over 8 eV ε₁ often grazes zero, so the plasmon can be many eV wide, and another zero could have counted. Its energy hasn't been tested against measurement."], "values": {"unscreened_plasma_energy_of_free_electrons_eV": 3.84, "least_unscreened_plasma_energy_over_polarisations_eV": 3.29, "polarisation_of_plasmon_and_onset": "along c", "lowest_plasmon_eV": 8.72, "interband_onset_eV": null, "reflectance_percent": {"450 nm": 52, "550 nm": 58, "633 nm": 53, "650 nm": 51}, "permittivity_at_633_nm": {"ε1": 0.43, "ε2": 20}, "dip_in_reflectance": {"wavelength_nm": 740, "reflectance_percent": 45}, "interband_ε2": {"0.5 eV": 63, "0.75 eV": 40, "1 eV": 27, "1.25 eV": 20, "1.5 eV": 13, "2 eV": 19, "3 eV": 8.2, "5 eV": 4.8}, "colour_CIELAB": {"L*": 80, "a*": -5, "b*": 5, "C*": 7}, "sunlight_absorbed_by_an_opaque_piece_percent": 42, "daylight_through_a_10_nm_film_percent": 27, "width_of_hyperbolic_range_eV": 0.0, "absorption_of_a_small_sphere_in_water_um2_per_um3": {"400 to 700 nm": 22, "700 to 1350 nm": 7.9}, "mean_interband_ε2_from_800_to_2500_nm": 30}, "structure": {"cell": {"a": 5.746, "c": 18.469}, "sites": [["Ca", "6c", 0, 0, 0.2804], ["Pd", "18h", 0.1598, 0.8402, 0.1047], ["Ge", "3a", 0, 0, 0], ["B", "3b", 0, 0, 0.5]], "relaxed_in": "r²SCAN", "starting_structure": "a calculated one from the Alexandria database"}, "ground_state": {"method": "r²SCAN", "program": "dft", "energy_above_hull_meV_per_atom": 52, "magnetic_order": "none"}, "notes_on_the_results": {"notes": ["The free electrons' plasma energy is 3.84 eV (3.3 across c and 4.8 along c). The plasmon is given for light polarised along c, where the crystal conducts best. That polarisation's ε₁ first rises through zero at 1.59 eV, but with an ε₂ of 9.5 that is too damped to count as a plasmon. The lowest zero that is sharp, or has little loss, is the plasmon at 8.72 eV.", "Up to 8 eV, the mean ε₂ of the transitions between bands has local peaks of 19 at 2.0 eV and 4.8 at 7.2 eV. For light polarised along c, the ε₂ of the transitions between bands is already over 1 at 0.3 eV, the lowest energy that is looked at, so no onset is given. A clear window, in which it stays under 1 just above the plasmon, is looked for only where the plasmon lies under 5 eV.", "At 633 nm, by axis, ε is −0.49 + 22i across c and 2.3 + 15i along c. Depending on the polarisation, it reflects 56% across c and 47% along c, a contrast of 9 points.", "Between 0.5 and 5 eV, a small sphere of it in water absorbs with its most prominent peak at 1.54 eV, where its cross-section for each volume is 13 μm² per μm³ and ε is −1.6 + 9.1i for the polarisation that absorbs most. By 5 eV that cross-section has risen further, to 74. The sphere's plasmon needs ε₁ near −3.5 and a small ε₂.", "From 6.15 eV to 6.75 eV, ε₁ is negative for one polarisation and positive for another, and that is the widest of several such stretches. But to count as hyperbolic it has to be larger in size than ε₂ in both, and no such range is 0.05 eV wide. Within that stretch it comes nearest at 6.32 eV, where ε is 1.7 + 4.1i across c and −0.25 + 4.4i along c."]}, "run_times": {"this_property": ["r²SCAN single point with independent-particle optics (10 atoms, 432 k-points, 167 bands, k·p interpolation between the k-points): 2.4 min on 4 vCPUs (AMD EPYC)."]}}